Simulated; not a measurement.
{"formula": "AgFeSe2", "space_group": "I-42d", "property": "a calculation that gave no result", "of": "each d shell's own U and V, and the gap and moments with them", "method": {"name": "linear response for U and V in r²SCAN, starting from the crystal as relaxed in r²SCAN", "program": "dft", "settings": {"element": "Fe"}, "in_general": "U, the repulsion within a d shell, and V, that with the ligands' p shells, come from their occupations' response to shifted levels, self-consistently in r²SCAN, on the ground state's structure and magnetic order. A U belongs to its functional and orbitals, here the 2+ ions'. Gaps missed measured ones by 0.4 eV on average in chlorides, bromides and chalcogenides, and 1 in oxides. MnF₂'s is over 3 eV too narrow. The DFT code calculates the states, their responses and each U and V. Our own scripts take means, gaps and orbitals' shares from its outputs, and the middle of any V that it gives only as a range."}, "notes": ["Its times may leave out other runs that it had begun."], "structure": {"cell": {"a": 5.924, "c": 10.952}, "sites": [["Ag", "4a", 0, 0, 0], ["Fe", "4b", 0, 0, 0.5], ["Se", "8d", 0.2891, 0.25, 0.125]], "relaxed_in": "r²SCAN", "starting_structure": "a calculated one from the Alexandria database"}, "notes_on_the_results": {"notes": ["The linear response did not settle on one U and V."]}, "run_times": {"this_calculation": ["r²SCAN+U+V self-consistent Hubbard parameters by finite-difference linear response in the cell and a supercell, with ground states and bands, with its SCF unconverged (64 atoms, 1 k-point, spin-polarised): 7.4 min on 60 vCPUs (AMD EPYC)."]}}